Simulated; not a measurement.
{"formula": "Ca4NpN4", "space_group": "C2/m", "property": "electric field gradients and quadrupole couplings", "method": {"name": "r²SCAN", "program": "dft", "known_error": "In our tests on 74 crystals, none a known magnet or with a U, 83 quadrupole couplings lay typically 10% from the measured ones, but small ones can be far off, and in four salts with nearly degenerate d orbitals Fe's Mössbauer splittings were mostly 1.6 to 3 times too large."}, "notes": ["The gradients are for atoms at rest. Vzz is the tensor's principal value of largest size. A coupling is the size of eQVzz/h, for the isotope's tabulated quadrupole moment Q (Stone, IAEA, INDC(NDS)-0833, 2021). A site's number counts its element's sites in the structure's order.", "Spin–orbit coupling is left out, which can move the gradients at and beside Np. In our tests it moved some heavy elements' by next to nothing, and Bi's in Bi₂Se₃ by over half.", "The remaining notes are on the crystal's structure and ground state.", "A partly filled 5f shell has several states in r²SCAN, and a calculation can end in one that is up to 0.1 eV per atom above the lowest, with another gap and another ranking of the magnetic orders.", "The ground state's moments on neptunium are the spins alone, without the orbital moments that spin–orbit coupling brings. The real moments on neptunium, and their order, may be quite different, or they may vanish.", "r²SCAN puts the filled 5f levels of neptunium too high and the empty ones too low, so the real gap may be much wider than r²SCAN's.", "r²SCAN can choose the wrong magnetic order, or give one to a crystal that really has none."], "caution": "Some of these results are doubtful; see the notes after them.", "structure": {"cell": {"a": 11.698, "b": 3.53, "c": 8.628, "beta": 121.26}, "sites": [["Ca", "4i", 0.2021, 0, 0.8082], ["Ca", "4i", 0.3899, 0, 0.61], ["Np", "2a", 0, 0, 0], ["N", "4i", 0.1796, 0, 0.2666], ["N", "4i", 0.4158, 0, 0.0865]], "relaxed_in": "r²SCAN", "starting_structure": "a calculated one from the Alexandria database"}, "values": {"sites": {"Ca1": {"Vzz_1e21_V_per_m2": -1.66, "asymmetry": 0.86, "isotope": "43Ca", "quadrupole_coupling_size_MHz": 1.64, "highest_NQR_line_MHz": 0.323}, "Ca2": {"Vzz_1e21_V_per_m2": -2.57, "asymmetry": 0.34, "isotope": "43Ca", "quadrupole_coupling_size_MHz": 2.53, "highest_NQR_line_MHz": 0.536}, "Np": {"Vzz_1e21_V_per_m2": null}, "N1": {"Vzz_1e21_V_per_m2": -1.07, "asymmetry": 0.38, "Vzz_axis": "along b", "isotope": "14N", "quadrupole_coupling_size_MHz": 0.528, "highest_NQR_line_MHz": 0.447}, "N2": {"Vzz_1e21_V_per_m2": -1.35, "asymmetry": 0.11, "Vzz_axis": "towards a neighbouring Ca", "isotope": "14N", "quadrupole_coupling_size_MHz": 0.666, "highest_NQR_line_MHz": 0.518}}}, "ground_state": {"method": "r²SCAN", "program": "dft", "energy_above_hull_meV_per_atom": 24, "magnetic_order": "antiferromagnetic"}, "notes_on_the_results": {"notes": ["In 10²¹ V/m², Vzz comes out as −31.0 (asymmetry 0.48) at Np. That isn't given as a value, since the f shell may be partly filled, and this calculation can't be relied on for which of its orbitals are filled.", "By Löwdin's projections, N1's p orbital along the axis of Vzz holds 1.43 electrons, and the two across it 1.37 each on average; N2's p orbital along the axis of Vzz holds 1.43 electrons, and the two across it 1.35 each on average. These counts move charge from anions to cations, so they compare only between sites with like neighbours, and to about 0.03 electron. In our tests an imbalance of under 0.2 electron followed the gradient poorly.", "The gradients are those of the magnetic state, whose order, uneven filling of the orbitals or slight distortion can give a site a gradient or an asymmetry that the structure's symmetry forbids. Where it makes a site's atoms differ, the largest is given. Vzz runs from −1.35 to −1.25 at N2 and from −1.66 to −1.52 at Ca1. An NQR line leaves out the hyperfine field of that order, which would split it.", "Where the asymmetry is near 1, Vzz's sign and axis say little.", "The remaining notes are on the crystal's structure and ground state.", "The ground state's band edges weren't searched for again with spin–orbit coupling, so its gap with that may be too wide."]}, "run_times": {"this_property": ["r²SCAN single point with electric field gradients (36 atoms, 80 k-points, spin-polarised): 3.4 min on 16 vCPUs (Intel Xeon).", "r²SCAN single point (36 atoms, 80 k-points, spin-polarised): 3.8 min on 16 vCPUs (Intel Xeon).", "Together these used 1.9 vCPU-hours."]}}